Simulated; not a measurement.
{"subject": "A step of wet etching: the Si–O bond of SiF₂–O in the ring SiF₂O(SiH₂O)₄, attacked in water by OH⁻, with 3 further water molecules", "context": "The cluster is a free molecule that stands for one site of SiO₂, with no lattice to hold it. The etchant is met in TMAH, KOH and ammonia baths. Clusters and etchants are crossed systematically, so this needn't be a workable etch, and one step's rate isn't a film's etch rate.", "cluster_smiles": "F[Si:1]1(F)O[SiH2]O[SiH2]O[SiH2]O[SiH2][O:2]1", "etchant_smiles": "[OH-:3]", "numbered_atoms": "1 is the centre, 2 leaves it, and 3 or an atom like it attacks. Protons on N, O, S and halogens are free to move, so the names are of the starting forms.", "total_charge": -1, "method": {"search": "A learned potential (OrbMol-v2), with a correction for the solvent that we fitted to DFT, searched at random for the complexes, intermediates and saddles, with protons passing directly or by way of the other molecules. It kept only paths on which the named etchant breaks the named bond, though a water may bind the centre too, and which leave the cluster's other bonds whole. So an attack by another of the molecules, on another bond or on a capping group may be faster. Most of that search ran on a quicker network that we taught to copy the potential, which then refined the lowest. All structures are closed shells, so no path by way of radicals, or of the solid's own electrons and holes, was searched.", "structures_and_vibrations": "B3LYP-D4 in PySCF, in a C-PCM continuum of water with SMD's radii (but at least 2 Å for metals), then converged the lowest candidates, followed each saddle downhill to both its ends by relaxations in short steps, and gave the vibrations, by differences of its forces. Its basis is def2-SVP on H to F, and def2-TZVP on heavier atoms without the main groups' f functions, with diffuse functions on N, chalcogens and halogens. Every structure, vibration and energy here is from DFT or beyond. ", "energies": "Final energies are single points by PySCF, in the def2-TZVPD basis with density fitting, in SMD's continuum of water at 25 °C, with SMD18's radii for Br and I and at least 2 Å for each metal. Elements past Kr have def2's scalar-relativistic core potentials, and there is no other relativity, no spin–orbit coupling and no counterpoise correction. The second continuum is C-PCM, with 1.2 times the van der Waals radii (1.32 Å for H, and at least 2.4 Å for metals) and no surface tensions. The values in a vacuum are on the same structures. There most ions with two or more negative charges don't bind their last electrons, which only the basis holds in. CCSD(T) is a composite estimate of its basis limit in a vacuum, with ωB97M-V's solvation energy added: Hartree–Fock in quadruple zeta, MP2's correlation extrapolated from triple and quadruple zeta (both by PySCF), and Psi4's DLPNO-CCSD(T) less its local MP2 in triple zeta, with its normal cut-offs, but for a tight one on pairs and looser ones on triples. The bases are jun-cc-pV(n+d)Z for H, B to F and Al to Cl, cc-pwCVnZ for the d block, and aug-cc-pwCVnZ less its highest diffuse shell for the heavier p block, with core potentials from Cu on. The d block's outer cores and the heavier p block's d shells are correlated, and other cores are frozen. On 14 small reactions of ours, the local approximation was 0.014 eV (0.6% of their mean size) from canonical CCSD(T) on average, and at most 0.04 eV (3%), and bound every complex a little too weakly.", "charges_and_bond_orders": "Charges, Wiberg's bond orders (both in intrinsic atomic orbitals) and frontier levels are ωB97M-V's in SMD. Atoms are numbered by their lines in that point's own structure, and angles are in degrees.", "free_energies": "A free energy adds to each method's energy the zero-point and thermal terms of a rigid rotor and harmonic oscillator, with Grimme's free-rotor entropy for soft modes, at 1 mol/L. Each state is the lowest arrangement that was found for it, with no symmetry number or entropy of conformers, so values are for one bond. Changes of conformer and of hydrogen bonds, the moves of protons away from an intermediate's centre or within the reactants' and products' complexes, and a metal's uptake of water are all taken to be fast.", "barriers_and_rates": "The barrier is the largest rise in free energy along the path, from the separate reactants, their complex, or any intermediate that is reached before that rise's top. B3LYP-D4, with estimated thermal terms, judges which minima off the path are so reached. But where such a minimum seemed deep enough to raise the barrier, and its way in lay within about 30 kJ/mol of that top, ωB97M-V at 25 °C settles it for all methods. Every method's barrier is along the path that is lowest by ωB97M-V, which needn't be its own lowest. Rates are Eyring's, with no tunnelling or recrossing. The continuum is that of pure water at 25 °C at every temperature, which is a rough stand-in for a hot or concentrated bath, and its own entropy is counted in the energy. Bringing molecules together costs a gas's entropy here, so a barrier from the separate reactants probably grows too fast with temperature, by roughly 15 kJ/mol in 100 K, and these rates give no reliable activation energy."}, "known_errors": "These calculations missed their check against measurements, in every method. On 31 measured rates of molecules in water, ωB97M-V's barriers are 13 kJ/mol (17%) off on average, which is over a hundredfold in rate. It orders 49 of 53 clearly different pairs of molecules' rates rightly, but its differences are about as far off as the measured ones are large. Against 19 etch rates of Si, Ge and their compounds, each taken as one site's barrier, it's 27 kJ/mol (30%) off, and orders only 16 of 21 clear pairs rightly, so it doesn't predict selectivities. Its 22 activation energies are 30 kJ/mol (51%) too low on average. No molecule tested an oxidation, fluoride's attack on Si, or any bond of Si or Ge but Si–O, and nothing tested HfO₂, ZrO₂, a low-k film or any III–V compound but AlN. For Si–O bonds, ωB97M-V's barriers are 13 kJ/mol (19%) too high on average for four methylsiloxanes with H₃O⁺ and OH⁻, but 30 (30%) too low against six etch rates of silica. Water's own path also runs in such a bath, so a barrier above water's doesn't mean that this etchant slows the step. In our own tests, three new searches in place of the one, with an earlier and less thorough way of following them up, moved 102 barriers by 4 kJ/mol (6%) on average, 13 of them by over 10, and by at most 26. Converging and vibrating the structures again in a triple-zeta basis on every atom moved 21 smaller cases' barriers by 1.2 kJ/mol (1.4%) on average, and by at most 4. The forces leave out the grid's response. Adding it, on a finer grid, moved 34 structures' free energies by 0.3 kJ/mol on average (0.4% of a typical barrier), and by at most 3.", "separate_reactants": {"about": "The zero of every level is the cluster alone at 1 mol/L, and the etchant together with its waters at 1 mol/L, each in the continuum.", "cluster": {"centre": "Si2", "centre's_charge": 2.08, "centre's_neighbours": [{"atoms": "Si2–O12", "group": "O(Si), which leaves", "length_ang": 1.596, "bond_order": 0.77, "charge": -1.02, "hydrogen_bonds_accepted": 0}, {"atoms": "Si2–F1", "group": "F", "length_ang": 1.593, "bond_order": 0.65, "charge": -0.57, "hydrogen_bonds_accepted": 0, "angle_from_the_leaving_atom": 109}, {"atoms": "Si2–F3", "group": "F", "length_ang": 1.595, "bond_order": 0.64, "charge": -0.57, "hydrogen_bonds_accepted": 0, "angle_from_the_leaving_atom": 110}, {"atoms": "Si2–O4", "group": "O(Si)", "length_ang": 1.593, "bond_order": 0.77, "charge": -1.02, "hydrogen_bonds_accepted": 0, "angle_from_the_leaving_atom": 114}], "highest_filled_eV": -10.875, "lowest_empty_eV": 0.789}, "etchant_with_its_waters": {"molecules": "OH⁻ + 3 H₂O", "highest_filled_eV": -9.85}}, "mechanism": "associative: the centre takes a new group, and the bond breaks afterwards", "lowest_path_found": [{"point": "the reactants' complex", "molecules": "Si₅H₈O₅F₂ + OH⁻ + 3 H₂O", "free_energy_at_25_C_kJ_per_mol": {"ωB97M-V": 34.1, "PBE0-D3(BJ)": 41.4, "r²SCAN-D4": 31.5, "LC-ωPBE-D3(BJ)": 42.3, "ωB97M-V in C-PCM": 35.2}, "energy_without_thermal_terms_by_ωB97M-V_kJ_per_mol": -36.1, "centre": "Si2", "centre's_charge": 2.04, "centre's_neighbours": [{"atoms": "Si2–O12", "group": "O(Si), which leaves", "length_ang": 1.603, "bond_order": 0.76, "charge": -1.01, "hydrogen_bonds_accepted": 0}, {"atoms": "Si2–F1", "group": "F", "length_ang": 1.601, "bond_order": 0.64, "charge": -0.57, "hydrogen_bonds_accepted": 0, "angle_from_the_leaving_atom": 115}, {"atoms": "Si2–F3", "group": "F", "length_ang": 1.619, "bond_order": 0.61, "charge": -0.59, "hydrogen_bonds_accepted": 0, "angle_from_the_leaving_atom": 102}, {"atoms": "Si2–O4", "group": "O(Si)", "length_ang": 1.599, "bond_order": 0.75, "charge": -1.01, "hydrogen_bonds_accepted": 0, "angle_from_the_leaving_atom": 119}]}, {"point": "held point 1", "what": "No lower saddle was found for this part, in which Si2–O15 forms and H29 moves from O15 to O13. In its place this is the structure relaxed with Si2–O15 held apart, from which DFT falls to the bonded side when it's let go.", "force_left_on_that_bond_eV_per_ang": 0.05, "free_energy_at_25_C_kJ_per_mol": {"ωB97M-V": 36.0, "PBE0-D3(BJ)": 40.5, "r²SCAN-D4": 33.2, "LC-ωPBE-D3(BJ)": 41.4, "ωB97M-V in C-PCM": 40.3}, "energy_without_thermal_terms_by_ωB97M-V_kJ_per_mol": -31.3, "centre": "Si2", "centre's_charge": 2.07, "centre's_neighbours": [{"atoms": "Si2–O12", "group": "O(Si), which leaves", "length_ang": 1.592, "bond_order": 0.77, "charge": -1.01, "hydrogen_bonds_accepted": 0}, {"atoms": "Si2–F1", "group": "F", "length_ang": 1.599, "bond_order": 0.64, "charge": -0.58, "hydrogen_bonds_accepted": 0, "angle_from_the_leaving_atom": 108}, {"atoms": "Si2–F3", "group": "F", "length_ang": 1.594, "bond_order": 0.65, "charge": -0.57, "hydrogen_bonds_accepted": 0, "angle_from_the_leaving_atom": 111}, {"atoms": "Si2–O4", "group": "O(Si)", "length_ang": 1.592, "bond_order": 0.76, "charge": -1.01, "hydrogen_bonds_accepted": 0, "angle_from_the_leaving_atom": 115}, {"atoms": "Si2–O15", "group": "OH₂", "length_ang": 3.368, "bond_order": 0, "charge": -0.84, "hydrogen_bonds_accepted": 0, "angle_from_the_leaving_atom": 70}]}, {"point": "intermediate 1", "what": "an adduct", "molecules": "Si₅H₉O₆F₂⁻ + 3 H₂O", "free_energy_at_25_C_kJ_per_mol": {"ωB97M-V": -65.5, "PBE0-D3(BJ)": -52.0, "r²SCAN-D4": -60.8, "LC-ωPBE-D3(BJ)": -57.1, "ωB97M-V in C-PCM": -63.7}, "energy_without_thermal_terms_by_ωB97M-V_kJ_per_mol": -149.6, "centre": "Si2", "centre's_charge": 1.94, "centre's_neighbours": [{"atoms": "Si2–O12", "group": "O(Si), which leaves", "length_ang": 1.663, "bond_order": 0.67, "charge": -1.01, "hydrogen_bonds_accepted": 0}, {"atoms": "Si2–F1", "group": "F", "length_ang": 1.72, "bond_order": 0.47, "charge": -0.62, "hydrogen_bonds_accepted": 1, "angle_from_the_leaving_atom": 90}, {"atoms": "Si2–F3", "group": "F", "length_ang": 1.744, "bond_order": 0.46, "charge": -0.63, "hydrogen_bonds_accepted": 0, "angle_from_the_leaving_atom": 91}, {"atoms": "Si2–O4", "group": "O(Si)", "length_ang": 1.679, "bond_order": 0.64, "charge": -1.0, "hydrogen_bonds_accepted": 1, "angle_from_the_leaving_atom": 117}, {"atoms": "Si2–O13", "group": "OH", "length_ang": 1.667, "bond_order": 0.73, "charge": -0.91, "hydrogen_bonds_accepted": 0, "angle_from_the_leaving_atom": 122}]}, {"point": "saddle 1", "what": "Between the two ends of its descents, Si2–O12 breaks.", "unstable_mode_per_cm": "73i", "that_mode_mostly_changes": ["Si2–O12"], "free_energy_at_25_C_kJ_per_mol": {"ωB97M-V": 0.9, "PBE0-D3(BJ)": 4.1, "r²SCAN-D4": -5.7, "LC-ωPBE-D3(BJ)": 8.3, "ωB97M-V in C-PCM": -4.7}, "energy_without_thermal_terms_by_ωB97M-V_kJ_per_mol": -75.5, "centre": "Si2", "centre's_charge": 2.02, "centre's_neighbours": [{"atoms": "Si2–O12", "group": "O(Si), which leaves", "length_ang": 2.747, "bond_order": 0.09, "charge": -1.04, "hydrogen_bonds_accepted": 2}, {"atoms": "Si2–F1", "group": "F", "length_ang": 1.6, "bond_order": 0.64, "charge": -0.57, "hydrogen_bonds_accepted": 0, "angle_from_the_leaving_atom": 74}, {"atoms": "Si2–F3", "group": "F", "length_ang": 1.622, "bond_order": 0.6, "charge": -0.6, "hydrogen_bonds_accepted": 0, "angle_from_the_leaving_atom": 174}, {"atoms": "Si2–O4", "group": "O(Si)", "length_ang": 1.609, "bond_order": 0.73, "charge": -1.01, "hydrogen_bonds_accepted": 0, "angle_from_the_leaving_atom": 79}, {"atoms": "Si2–O13", "group": "OH", "length_ang": 1.598, "bond_order": 0.84, "charge": -0.93, "hydrogen_bonds_accepted": 0, "angle_from_the_leaving_atom": 80}], "other_imaginary_modes_counted_as_real_per_cm": ["12i"]}, {"point": "the products' complex", "molecules": "Si₅H₁₁O₇F₂⁻ + 2 H₂O", "free_energy_at_25_C_kJ_per_mol": {"ωB97M-V": -51.1, "PBE0-D3(BJ)": -41.5, "r²SCAN-D4": -49.5, "LC-ωPBE-D3(BJ)": -44.1, "ωB97M-V in C-PCM": -50.7}, "energy_without_thermal_terms_by_ωB97M-V_kJ_per_mol": -139.6, "centre": "Si2", "centre's_charge": 1.94, "centre's_neighbours": [{"atoms": "Si2–O12", "group": "OH(Si), which leaves", "length_ang": 3.738, "bond_order": 0, "charge": -0.91, "hydrogen_bonds_accepted": 1}, {"atoms": "Si2–F1", "group": "F", "length_ang": 1.725, "bond_order": 0.47, "charge": -0.65, "hydrogen_bonds_accepted": 0}, {"atoms": "Si2–F3", "group": "F", "length_ang": 1.718, "bond_order": 0.48, "charge": -0.66, "hydrogen_bonds_accepted": 0}, {"atoms": "Si2–O4", "group": "O(Si)", "length_ang": 1.677, "bond_order": 0.64, "charge": -1.02, "hydrogen_bonds_accepted": 0}, {"atoms": "Si2–O13", "group": "OH", "length_ang": 1.676, "bond_order": 0.68, "charge": -0.88, "hydrogen_bonds_accepted": 1}, {"atoms": "Si2–O14", "group": "OH", "length_ang": 1.676, "bond_order": 0.71, "charge": -0.92, "hydrogen_bonds_accepted": 0}]}], "barrier": {"at_25_C_kJ_per_mol": {"ωB97M-V": 66.3, "PBE0-D3(BJ)": 56.1, "r²SCAN-D4": 55.1, "LC-ωPBE-D3(BJ)": 65.4, "ωB97M-V in C-PCM": 59.1}, "range_over_the_methods_kJ_per_mol": 11.2, "that_range_as_percent_of_ωB97M-V's_barrier": 17, "by_ωB97M-V_it_runs": "from intermediate 1 to saddle 1", "its_parts_by_ωB97M-V_kJ_per_mol": {"energy_in_a_vacuum": 50.4, "the_continuum": 23.8, "zero_point_energy": -6.6, "thermal_enthalpy": -1.5, "minus_T_times_entropy": 0.3}, "the_same_rise_by_the_structures'_B3LYP-D4_kJ_per_mol": 50.0}, "rates": [{"celsius": 25, "barrier_by_ωB97M-V_kJ_per_mol": 66.3, "log10_of_the_rate_per_second_with_1_mol_per_L_of_etchant": {"ωB97M-V": 1.2, "PBE0-D3(BJ)": 3.0, "r²SCAN-D4": 3.1, "LC-ωPBE-D3(BJ)": 1.3, "ωB97M-V in C-PCM": 2.4}}, {"celsius": 80, "barrier_by_ωB97M-V_kJ_per_mol": 66.8, "log10_of_the_rate_per_second_with_1_mol_per_L_of_etchant": {"ωB97M-V": 3.0, "PBE0-D3(BJ)": 4.5, "r²SCAN-D4": 4.6, "LC-ωPBE-D3(BJ)": 3.1, "ωB97M-V in C-PCM": 4.1}}], "net_reaction": {"about": "That bond's reaction with the neutral reagent, between separate molecules in the continuum with no explicit water, each at 1 mol/L but for water, which is pure. Against eight measured equilibria, ωB97M-V's net reactions are 28 kJ/mol (109%) too favourable for the four in which HF replaces a borate's OH, and 6 (47%) off on average for the rest.", "smiles": "F[Si]1(F)O[SiH2]O[SiH2]O[SiH2]O[SiH2]O1 + O >> O[SiH2]O[SiH2]O[SiH2]O[SiH2]O[Si](O)(F)F", "free_energy_at_25_C_kJ_per_mol": {"ωB97M-V": 22.4, "PBE0-D3(BJ)": 21.4, "r²SCAN-D4": 19.0, "LC-ωPBE-D3(BJ)": 24.2, "CCSD(T)": 27.0, "ωB97M-V in C-PCM": 23.0}, "energy_without_thermal_terms_by_ωB97M-V_kJ_per_mol": -9.8}, "other_saddles_or_held_points": {"about": "These are the structures' own B3LYP-D4 energies, with no thermal terms, above the reactants' complex. None is on the paths above.", "list": [{"between": ["intermediate 1", "an adduct"], "is_a_saddle": true, "energy_kJ_per_mol": -55.9, "changing_bonds_ang": ["Si–O 2.56"]}, {"between": ["the products' complex", "an adduct"], "is_a_saddle": true, "energy_kJ_per_mol": -33.0, "changing_bonds_ang": ["Si–O 2.44"]}, {"between": ["an adduct", "an adduct"], "is_a_saddle": true, "energy_kJ_per_mol": -20.3, "changing_bonds_ang": ["O–H 1.29", "O–H 1.03", "O–H 1.14", "O–H 1.58"]}, {"between": ["an adduct", "an adduct"], "is_a_saddle": true, "energy_kJ_per_mol": -13.0, "changing_bonds_ang": ["O–H 1.47", "O–H 1.46", "O–H 1.17", "O–H 1.05", "O–H 1.05", "O–H 1.25"]}, {"between": ["the products' complex", "an adduct"], "is_a_saddle": true, "energy_kJ_per_mol": -9.5, "changing_bonds_ang": ["Si–O 1.86", "O–H 1.47", "O–H 1.46", "O–H 1.17", "O–H 1.05", "O–H 1.25", "O–H 1.05"]}, {"between": ["intermediate 1", "an adduct"], "is_a_saddle": true, "energy_kJ_per_mol": -7.8, "changing_bonds_ang": ["O–H 1.34", "O–H 1.05", "O–H 1.45", "O–H 1.12"]}, {"between": ["the reactants' complex", "an adduct"], "is_a_saddle": true, "energy_kJ_per_mol": 10.3, "changing_bonds_ang": ["Si–O 2.36"]}]}, "starts_in_the_search": 8621, "series": ["SiF₂ in a ring of O and SiH₂, in which what changes is the ring's size", "SiF₂–O in the ring SiF₂O(SiH₂O)₄ with each etchant"], "structures_ang": {"the separate cluster": ["F -0.097 -2.881 -2.501", "Si 0.026 -1.600 -1.564", "F 1.368 -0.873 -2.027", "O 0.161 -2.073 -0.049", "Si 0.680 -1.972 1.514", "O 1.730 -0.728 1.640", "Si 2.090 0.814 1.212", "O 0.857 1.422 0.323", "Si -0.479 2.358 0.187", "O -1.751 1.401 -0.208", "Si -2.408 0.358 -1.279", "O -1.222 -0.645 -1.842", "H 1.383 -3.221 1.849", "H -0.504 -1.734 2.358", "H 3.304 0.798 0.377", "H 2.263 1.610 2.443", "H -0.253 3.339 -0.892", "H -0.782 2.997 1.482", "H -3.423 -0.448 -0.580", "H -2.944 1.081 -2.444"], "the reactants' complex": ["F -2.609 1.849 -0.378", "Si -2.202 0.305 -0.491", "F -3.389 -0.212 -1.463", "O -0.866 0.059 -1.334", "Si 0.025 -0.557 -2.564", "O 0.854 -1.851 -2.000", "Si 1.147 -2.773 -0.681", "O 1.448 -1.784 0.601", "Si 1.096 -1.576 2.197", "O -0.522 -1.619 2.420", "Si -1.988 -0.904 2.380", "O -2.445 -0.561 0.836", "O 1.317 2.475 -0.410", "O -0.465 3.438 -2.072", "O -0.395 1.264 1.089", "O 3.052 0.505 -0.469", "H 0.975 0.471 -3.016", "H -0.872 -1.007 -3.646", "H 2.347 -3.581 -0.961", "H -0.033 -3.608 -0.377", "H 1.661 -2.708 2.958", "H 1.675 -0.291 2.619", "H -1.999 0.322 3.198", "H -2.964 -1.893 2.874", "H 2.389 1.270 -0.450", "H -1.311 3.226 -1.653", "H 0.232 3.075 -1.429", "H -0.742 1.937 1.691", "H 0.295 1.761 0.512", "H 2.577 -0.239 -0.066", "H 1.714 3.207 0.083"], "held point 1": ["F -3.504 0.719 -1.392", "Si -2.190 0.825 -0.486", "F -2.159 2.347 -0.013", "O -0.917 0.520 -1.393", "Si -0.098 -0.218 -2.614", "O 0.309 -1.724 -2.125", "Si 0.243 -2.832 -0.925", "O 0.809 -2.140 0.458", "Si 0.595 -2.128 2.092", "O -0.924 -1.648 2.451", "Si -2.201 -0.647 2.314", "O -2.379 -0.157 0.752", "O 1.863 2.198 -0.121", "O 2.945 -0.188 -0.358", "O 0.273 1.321 1.757", "O 0.559 3.608 -1.881", "H 1.116 0.562 -2.892", "H -0.987 -0.324 -3.787", "H 1.121 -3.953 -1.305", "H -1.155 -3.259 -0.710", "H 0.745 -3.504 2.609", "H 1.596 -1.214 2.661", "H -2.056 0.526 3.192", "H -3.408 -1.428 2.642", "H 1.082 3.049 -1.208", "H 2.527 0.730 -0.273", "H 2.264 -0.803 -0.042", "H -0.271 2.072 2.027", "H 0.886 1.693 1.038", "H 0.781 3.229 -2.743", "H 2.535 2.771 0.274"], "intermediate 1": ["F 1.276 1.287 2.544", "Si 1.347 0.968 0.855", "F 1.451 0.658 -0.858", "O 1.285 -0.680 1.166", "Si 1.922 -1.990 0.417", "O 1.036 -2.449 -0.885", "Si 0.786 -2.155 -2.475", "O -0.529 -1.203 -2.684", "Si -1.125 0.294 -2.940", "O -1.546 0.988 -1.508", "Si -1.049 2.253 -0.566", "O -0.108 1.750 0.660", "O 2.807 1.773 0.811", "O -1.185 -1.242 2.486", "O -1.134 1.226 3.819", "O -2.793 -1.068 0.229", "H 1.869 -3.104 1.381", "H 3.305 -1.699 -0.018", "H 0.495 -3.448 -3.122", "H 1.975 -1.501 -3.061", "H -2.354 0.146 -3.741", "H -0.118 1.139 -3.615", "H -2.263 2.847 0.025", "H -0.331 3.217 -1.429", "H 3.199 1.804 -0.074", "H -0.297 -1.121 2.092", "H -1.309 -0.420 3.013", "H -0.274 1.371 3.370", "H -1.737 1.865 3.410", "H -2.220 -1.115 1.031", "H -2.380 -0.390 -0.332"], "saddle 1": ["F 2.508 -1.695 -0.283", "Si 0.971 -1.976 0.063", "F 1.012 -3.588 0.232", "O 0.610 -1.436 1.536", "Si -0.343 -1.558 2.865", "O -1.912 -1.414 2.425", "Si -2.995 -0.847 1.332", "O -2.576 0.658 0.853", "Si -1.863 2.072 1.291", "O -0.304 1.829 1.696", "Si 1.206 1.645 1.001", "O 1.163 0.739 -0.309", "O -0.079 -1.798 -1.128", "O -0.731 0.561 -2.046", "O 2.869 0.691 -2.278", "O 1.001 0.689 -4.265", "H -0.164 -2.889 3.479", "H 0.027 -0.470 3.784", "H -4.312 -0.810 1.999", "H -3.006 -1.718 0.142", "H -1.972 2.984 0.133", "H -2.560 2.612 2.478", "H 2.056 1.103 2.094", "H 1.676 3.033 0.710", "H -0.369 -0.908 -1.503", "H -0.262 0.623 -2.907", "H -0.025 0.815 -1.371", "H 3.349 -0.146 -2.198", "H 2.249 0.712 -1.479", "H 1.743 0.646 -3.606", "H 1.034 -0.157 -4.736"], "the products' complex": ["F -0.846 2.355 0.464", "Si -0.467 1.448 1.881", "F -0.061 0.563 3.296", "O -1.731 0.390 1.574", "Si -3.088 0.464 0.677", "O -2.803 0.383 -0.939", "Si -1.853 0.713 -2.221", "O -0.442 -0.142 -2.108", "Si -0.005 -1.731 -2.016", "O -0.080 -2.243 -0.468", "Si 0.704 -2.523 0.951", "O 1.867 -1.397 1.220", "O 1.048 1.072 1.268", "O -0.749 2.831 2.784", "O 3.625 -0.581 -0.804", "O 1.838 1.495 -1.325", "H -3.906 -0.719 1.016", "H -3.832 1.714 0.949", "H -1.493 2.138 -2.300", "H -2.579 0.262 -3.426", "H 1.376 -1.829 -2.524", "H -0.960 -2.531 -2.808", "H -0.324 -2.510 2.011", "H 1.397 -3.825 0.873", "H 1.243 1.365 0.345", "H -0.616 2.692 3.733", "H 2.531 0.801 -1.220", "H 4.453 -0.286 -0.395", "H 3.097 -0.958 -0.064", "H 1.564 -0.439 1.321", "H 1.092 1.029 -1.745"]}, "run_times": ["search by a learned potential (OrbMol-v2) plus a model of solvation (31 atoms): 792 s on 32 vCPUs (Intel Xeon).", "convergence of saddles, with the descents to their ends, by B3LYP-D4 in C-PCM water, in PySCF, 9 runs (31 atoms): 685 to 1,443 s each on 16 vCPUs (AMD EPYC, Intel Xeon).", "relaxation of the lowest candidates by B3LYP-D4 in C-PCM water, in PySCF, 4 runs (23 to 31 atoms): 411 to 803 s each on 16 vCPUs (AMD EPYC, Intel Xeon).", "vibrations by B3LYP-D4 in C-PCM water, in PySCF, 6 runs (23 to 31 atoms): 601 to 1,818 s each on 32 vCPUs (AMD EPYC, Intel Xeon).", "def2-TZVPD single points in PySCF, in four functionals in SMD water, and in ωB97M-V also in C-PCM and a vacuum, 12 runs (23 to 31 atoms): 373 to 1,614 s each on 8 vCPUs (AMD EPYC, Intel Xeon).", "search by a learned potential (OrbMol-v2) plus a model of solvation, 3 runs (11 to 23 atoms): 212 to 367 s each on 16 vCPUs (AMD EPYC).", "relaxation of the lowest candidates by B3LYP-D4 in C-PCM water, in PySCF (20 atoms): 521 s on 8 vCPUs (AMD EPYC).", "vibrations by B3LYP-D4 in C-PCM water, in PySCF (20 atoms): 702 s on 16 vCPUs (AMD EPYC).", "relaxation of the lowest candidates by B3LYP-D4 in C-PCM water, in PySCF, 2 runs (3 to 11 atoms): 17 to 108 s each on 4 vCPUs (AMD EPYC).", "vibrations by B3LYP-D4 in C-PCM water, in PySCF, 2 runs (3 to 11 atoms): 7 to 101 s each on 4 vCPUs (AMD EPYC).", "search by a learned potential (OrbMol-v2) plus a model of solvation (3 atoms): 10 s on 4 vCPUs (AMD EPYC).", "def2-TZVPD single points in PySCF, in four functionals in SMD water, and in ωB97M-V also in C-PCM and a vacuum, 3 runs (3 to 20 atoms): 18 to 683 s each on 4 vCPUs (AMD EPYC)."]}